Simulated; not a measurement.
{"formula": "ZrV2O7", "space_group": "Pa-3", "property": "shifts of the vibrations at Γ with pressure", "method": {"name": "harmonic modes at Γ, from force constants by perturbation theory in r²SCAN, in cells with 2% less and more volume, with the shape and atoms relaxed", "program": "The DFT code, with our own scripts for the modes and their slopes", "known_error": "In our tests on 14 insulators without moments, half of 62 measured slopes, all under 10 cm⁻¹ per GPa, were met within 0.4, and nine in ten within 1.1."}, "notes": ["A Grüneisen parameter is −d ln ν/d ln V, and a slope is that times the frequency over the bulk modulus, both at zero pressure and 0 K.", "Under 50 cm⁻¹ neither a Grüneisen parameter nor a slope counts as a value, since a small error in the forces can change them much.", "In our tests, two codes' Grüneisen parameters differed by up to 0.15 for lines above 170 cm⁻¹, and mostly by up to 0.4 for those from 90 to 150, and none under 90 was compared. For a line near 90 cm⁻¹ that pressure softens fast, they were −5.9 and −4.4.", "Polar modes are taken at their transverse frequencies.", "The remaining notes are on the crystal's structure and ground state.", "In our tests on thirteen oxides of pentavalent V, the gap in r²SCAN was from 13% narrower than the measured one to 30% wider, and more often wider."], "caution": "Some of these results are doubtful; see the notes after them.", "values": {"highest_mode_slope_cm-1_per_GPa": 9.4, "highest_mode_gruneisen_parameter": 0.69, "least_gruneisen_parameter_of_modes_from_50_cm-1": null, "modes": [{"frequency_cm-1": 50, "symmetry": "Eu", "allowed_in": "neither Raman nor infrared", "gruneisen_parameter": null, "slope_cm-1_per_GPa": null, "kinetic_energy_and_motion": "O 59%, Zr 25%, V 16%"}, {"frequency_cm-1": 52, "symmetry": "Tu", "allowed_in": "infrared", "gruneisen_parameter": -6.9, "slope_cm-1_per_GPa": -4.7, "kinetic_energy_and_motion": "O 50%, V 28%, Zr 23%"}, {"frequency_cm-1": 55, "symmetry": "Au", "allowed_in": "neither Raman nor infrared", "gruneisen_parameter": -6.0, "slope_cm-1_per_GPa": -4.3, "kinetic_energy_and_motion": "O 48%, V 38%; shifts V₂O₇ groups"}, {"frequency_cm-1": 71, "symmetry": "Tu", "allowed_in": "infrared", "gruneisen_parameter": -6.2, "slope_cm-1_per_GPa": -5.7, "kinetic_energy_and_motion": "O 67%, V 25%"}, {"frequency_cm-1": 90, "symmetry": "Au", "allowed_in": "neither Raman nor infrared", "gruneisen_parameter": -9.6, "slope_cm-1_per_GPa": -11.3, "kinetic_energy_and_motion": "O 78%; bends V₂O₇ groups"}, {"frequency_cm-1": 90, "symmetry": "Tu", "allowed_in": "infrared", "gruneisen_parameter": -6.8, "slope_cm-1_per_GPa": -8.1, "kinetic_energy_and_motion": "O 80%; bends V₂O₇ groups"}, {"frequency_cm-1": 105, "symmetry": "Tg", "allowed_in": "Raman", "gruneisen_parameter": null, "slope_cm-1_per_GPa": null, "kinetic_energy_and_motion": "O 100%; turns V₂O₇ groups"}, {"frequency_cm-1": 106, "symmetry": "Eu", "allowed_in": "neither Raman nor infrared", "gruneisen_parameter": -3.5, "slope_cm-1_per_GPa": -4.8, "kinetic_energy_and_motion": "O 62%, Zr 23%"}, {"frequency_cm-1": 124, "symmetry": "Tu", "allowed_in": "infrared", "gruneisen_parameter": -2.6, "slope_cm-1_per_GPa": -4.3, "kinetic_energy_and_motion": "O 52%, Zr 37%"}, {"frequency_cm-1": 145, "symmetry": "Tu", "allowed_in": "infrared", "gruneisen_parameter": -3.3, "slope_cm-1_per_GPa": -6.3, "kinetic_energy_and_motion": "O 91%; bends V₂O₇ groups"}, {"frequency_cm-1": 167, "symmetry": "Tg", "allowed_in": "Raman", "gruneisen_parameter": -1.1, "slope_cm-1_per_GPa": -2.4, "kinetic_energy_and_motion": "O 95%; turns V₂O₇ groups"}, {"frequency_cm-1": 188, "symmetry": "Ag", "allowed_in": "Raman", "gruneisen_parameter": null, "slope_cm-1_per_GPa": null, "kinetic_energy_and_motion": "O 93%"}, {"frequency_cm-1": 199, "symmetry": "Eg", "allowed_in": "Raman", "gruneisen_parameter": -0.57, "slope_cm-1_per_GPa": -1.5, "kinetic_energy_and_motion": "O 71%, V 29%; turns V₂O₇ groups"}, {"frequency_cm-1": 208, "symmetry": "Tg", "allowed_in": "Raman", "gruneisen_parameter": -0.93, "slope_cm-1_per_GPa": -2.5, "kinetic_energy_and_motion": "O 79%, V 21%; bends V₂O₇ groups"}, {"frequency_cm-1": 212, "symmetry": "Tu", "allowed_in": "infrared", "gruneisen_parameter": 0.68, "slope_cm-1_per_GPa": 1.9, "kinetic_energy_and_motion": "Zr 71%, O 27%"}, {"frequency_cm-1": 229, "symmetry": "Ag", "allowed_in": "Raman", "gruneisen_parameter": -0.37, "slope_cm-1_per_GPa": -1.1, "kinetic_energy_and_motion": "O 95%"}, {"frequency_cm-1": 229, "symmetry": "Tu", "allowed_in": "infrared", "gruneisen_parameter": 1.7, "slope_cm-1_per_GPa": 5.1, "kinetic_energy_and_motion": "Zr 49%, O 45%"}, {"frequency_cm-1": 230, "symmetry": "Eu", "allowed_in": "neither Raman nor infrared", "gruneisen_parameter": 1.39, "slope_cm-1_per_GPa": 4.2, "kinetic_energy_and_motion": "O 50%, Zr 43%"}, {"frequency_cm-1": 236, "symmetry": "Tg", "allowed_in": "Raman", "gruneisen_parameter": 0.82, "slope_cm-1_per_GPa": 2.5, "kinetic_energy_and_motion": "O 80%, V 20%; turns V₂O₇ groups"}, {"frequency_cm-1": 240, "symmetry": "Au", "allowed_in": "neither Raman nor infrared", "gruneisen_parameter": 0.73, "slope_cm-1_per_GPa": 2.3, "kinetic_energy_and_motion": "Zr 66%, O 33%"}, {"frequency_cm-1": 243, "symmetry": "Tu", "allowed_in": "infrared", "gruneisen_parameter": 1.2, "slope_cm-1_per_GPa": 3.8, "kinetic_energy_and_motion": "O 55%, Zr 34%"}, {"frequency_cm-1": 255, "symmetry": "Eg", "allowed_in": "Raman", "gruneisen_parameter": -0.37, "slope_cm-1_per_GPa": -1.2, "kinetic_energy_and_motion": "O 93%; bends V₂O₇ groups"}, {"frequency_cm-1": 262, "symmetry": "Tg", "allowed_in": "Raman", "gruneisen_parameter": -1.11, "slope_cm-1_per_GPa": -3.8, "kinetic_energy_and_motion": "O 77%, V 23%; bends V₂O₇ groups"}, {"frequency_cm-1": 269, "symmetry": "Tg", "allowed_in": "Raman", "gruneisen_parameter": -0.15, "slope_cm-1_per_GPa": -0.5, "kinetic_energy_and_motion": "O 73%, V 27%; bends V₂O₇ groups"}, {"frequency_cm-1": 303, "symmetry": "Tu", "allowed_in": "infrared", "gruneisen_parameter": -0.44, "slope_cm-1_per_GPa": -1.8, "kinetic_energy_and_motion": "O 98%; bends V₂O₇ groups"}, {"frequency_cm-1": 307, "symmetry": "Tu", "allowed_in": "infrared", "gruneisen_parameter": -0.27, "slope_cm-1_per_GPa": -1.1, "kinetic_energy_and_motion": "O 96%; bends V₂O₇ groups"}, {"frequency_cm-1": 308, "symmetry": "Eu", "allowed_in": "neither Raman nor infrared", "gruneisen_parameter": -0.46, "slope_cm-1_per_GPa": -1.9, "kinetic_energy_and_motion": "O 97%; bends V₂O₇ groups"}, {"frequency_cm-1": 352, "symmetry": "Tu", "allowed_in": "infrared", "gruneisen_parameter": 1.16, "slope_cm-1_per_GPa": 5.3, "kinetic_energy_and_motion": "O 67%, V 26%; bends V₂O₇ groups"}, {"frequency_cm-1": 358, "symmetry": "Eg", "allowed_in": "Raman", "gruneisen_parameter": 0.96, "slope_cm-1_per_GPa": 4.5, "kinetic_energy_and_motion": "O 68%, V 32%; bends V₂O₇ groups"}, {"frequency_cm-1": 358, "symmetry": "Eu", "allowed_in": "neither Raman nor infrared", "gruneisen_parameter": 1.13, "slope_cm-1_per_GPa": 5.3, "kinetic_energy_and_motion": "O 70%, V 22%; bends V₂O₇ groups"}, {"frequency_cm-1": 363, "symmetry": "Tu", "allowed_in": "infrared", "gruneisen_parameter": 0.9, "slope_cm-1_per_GPa": 4.2, "kinetic_energy_and_motion": "O 66%, V 22%; bends V₂O₇ groups"}, {"frequency_cm-1": 364, "symmetry": "Au", "allowed_in": "neither Raman nor infrared", "gruneisen_parameter": 0.94, "slope_cm-1_per_GPa": 4.4, "kinetic_energy_and_motion": "O 67%, V 25%; bends V₂O₇ groups"}, {"frequency_cm-1": 375, "symmetry": "Tu", "allowed_in": "infrared", "gruneisen_parameter": 0.98, "slope_cm-1_per_GPa": 4.8, "kinetic_energy_and_motion": "O 70%, V 22%; bends V₂O₇ groups"}, {"frequency_cm-1": 377, "symmetry": "Tg", "allowed_in": "Raman", "gruneisen_parameter": 0.9, "slope_cm-1_per_GPa": 4.4, "kinetic_energy_and_motion": "O 78%, V 22%; bends V₂O₇ groups"}, {"frequency_cm-1": 395, "symmetry": "Tg", "allowed_in": "Raman", "gruneisen_parameter": 0.9, "slope_cm-1_per_GPa": 4.7, "kinetic_energy_and_motion": "O 57%, V 43%; bends V₂O₇ groups"}, {"frequency_cm-1": 501, "symmetry": "Ag", "allowed_in": "Raman", "gruneisen_parameter": 0.38, "slope_cm-1_per_GPa": 2.5, "kinetic_energy_and_motion": "V 81%, O 19%; stretches V–O symmetrically"}, {"frequency_cm-1": 507, "symmetry": "Tg", "allowed_in": "Raman", "gruneisen_parameter": 0.39, "slope_cm-1_per_GPa": 2.6, "kinetic_energy_and_motion": "V 77%, O 23%; stretches V–O symmetrically"}, {"frequency_cm-1": 730, "symmetry": "Au", "allowed_in": "neither Raman nor infrared", "gruneisen_parameter": 1.14, "slope_cm-1_per_GPa": 10.9, "kinetic_energy_and_motion": "O 76%, V 23%; stretches V–O"}, {"frequency_cm-1": 731, "symmetry": "Tu", "allowed_in": "infrared", "gruneisen_parameter": 1.01, "slope_cm-1_per_GPa": 9.7, "kinetic_energy_and_motion": "O 76%, V 24%; stretches V–O"}, {"frequency_cm-1": 793, "symmetry": "Tu", "allowed_in": "infrared", "gruneisen_parameter": 0.88, "slope_cm-1_per_GPa": 9.1, "kinetic_energy_and_motion": "O 62%, V 37%; stretches V–O antisymmetrically"}, {"frequency_cm-1": 795, "symmetry": "Eg", "allowed_in": "Raman", "gruneisen_parameter": 1.03, "slope_cm-1_per_GPa": 10.7, "kinetic_energy_and_motion": "O 67%, V 33%; stretches V–O antisymmetrically"}, {"frequency_cm-1": 800, "symmetry": "Eu", "allowed_in": "neither Raman nor infrared", "gruneisen_parameter": 0.82, "slope_cm-1_per_GPa": 8.6, "kinetic_energy_and_motion": "O 62%, V 37%; stretches V–O antisymmetrically"}, {"frequency_cm-1": 805, "symmetry": "Tu", "allowed_in": "infrared", "gruneisen_parameter": 1.01, "slope_cm-1_per_GPa": 10.6, "kinetic_energy_and_motion": "O 62%, V 37%; stretches V–O antisymmetrically"}, {"frequency_cm-1": 808, "symmetry": "Tg", "allowed_in": "Raman", "gruneisen_parameter": 1.03, "slope_cm-1_per_GPa": 10.8, "kinetic_energy_and_motion": "O 68%, V 32%; stretches V–O antisymmetrically"}, {"frequency_cm-1": 980, "symmetry": "Tg", "allowed_in": "Raman", "gruneisen_parameter": 0.82, "slope_cm-1_per_GPa": 10.5, "kinetic_energy_and_motion": "O 91%; stretches V–O symmetrically"}, {"frequency_cm-1": 992, "symmetry": "Au", "allowed_in": "neither Raman nor infrared", "gruneisen_parameter": 0.49, "slope_cm-1_per_GPa": 6.3, "kinetic_energy_and_motion": "O 98%; stretches V–O"}, {"frequency_cm-1": 998, "symmetry": "Tu", "allowed_in": "infrared", "gruneisen_parameter": 0.45, "slope_cm-1_per_GPa": 5.9, "kinetic_energy_and_motion": "O 97%; stretches V–O"}, {"frequency_cm-1": 1019, "symmetry": "Ag", "allowed_in": "Raman", "gruneisen_parameter": 0.79, "slope_cm-1_per_GPa": 10.5, "kinetic_energy_and_motion": "O 93%; stretches V–O symmetrically"}, {"frequency_cm-1": 1046, "symmetry": "Tg", "allowed_in": "Raman", "gruneisen_parameter": 0.69, "slope_cm-1_per_GPa": 9.4, "kinetic_energy_and_motion": "O 80%, V 20%; stretches V–O antisymmetrically"}], "bulk_modulus_GPa": 77}, "measured": ["Measured: bulk modulus 17 GPa (high-pressure synchrotron X-ray powder diffraction)."], "structure": {"cell": {"a": 8.914}, "sites": [["Zr", "4a", 0, 0, 0], ["V", "8c", 0.3858, 0.3858, 0.3858], ["O", "4b", 0.5, 0.5, 0.5], ["O", "24d", 0.0636, 0.7051, 0.4082]], "relaxed_in": "r²SCAN", "starting_structure": "a calculated one from the Materials Project"}, "ground_state": {"method": "r²SCAN", "program": "dft", "energy_above_hull_meV_per_atom": 0, "magnetic_order": "none"}, "notes_on_the_results": {"notes": ["The lines at 105 and 188 cm⁻¹ move too unevenly on the two sides to have a single slope. Squeezing and stretching give Grüneisen parameters of −2.76 and −5.59 at 105 cm⁻¹; 0.68 and −0.26 at 188 cm⁻¹. Any other figure for such a line is the mean of the two sides', and counts as no value.", "In its harmonic spectrum, by frozen waves, a mode at Γ or on the zone's boundary is too soft, beside the calculation's noise, to be sure of its frequency or that it's real."]}, "run_times": {"this_property": ["r²SCAN relaxation in a fixed cell, 3 runs (40 atoms, 54 k-points): from 12 s (1 step) to 30 s (5 steps) on 16 vCPUs (AMD EPYC), summing to 69 s.", "r²SCAN DFPT Γ-point phonons with their ground state, 3 runs (40 atoms, 3×3×3 k-mesh): 1.9 to 2.0 min each on 16 vCPUs (AMD EPYC), summing to 5.9 min.", "Together these used 1.9 vCPU-hours."]}}